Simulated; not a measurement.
{"formula": "Hf3Pt3Sb4", "space_group": "I-43d", "property": "band gap under pressure", "method": {"name": "r²SCAN, from cells of slightly less and more volume with the shape and atoms relaxed, at 0 K", "program": "dft", "known_error": "In our tests of r²SCAN on nine mostly stiff crystals without moments, the gap's dE/d ln V was on average 1.0 eV from the measured one and its dE/dP 7 meV per GPa, though a soft crystal's error per GPa can be many times that."}, "notes": ["The slopes leave out spin–orbit coupling, which can change them."], "caution": "Some of these results are doubtful; see the notes after them.", "structure": {"cell": {"a": 9.402}, "sites": [["Hf", "12a", 0.375, 0, 0.25], ["Pt", "12b", 0.875, 0, 0.25], ["Sb", "16c", 0.0915, 0.0915, 0.0915]], "relaxed_in": "r²SCAN", "starting_structure": "a calculated one from the Open Quantum Materials Database"}, "values": {"gap_slope_with_pressure_meV_per_GPa": -0.9, "gap_slope_with_log_volume_eV": 0.13, "least_direct_gap_slope_with_log_volume_eV": -1.09, "hydrostatic_bulk_modulus_GPa": 143}, "ground_state": {"method": "r²SCAN", "program": "dft", "energy_above_hull_meV_per_atom": 100, "band_gap_eV": 0.98, "band_gap_with_spin_orbit_eV": 0.9, "magnetic_order": "none"}, "notes_on_the_results": {"notes": ["With 2% less and more volume (steps of 0.02 in ln V), and the shape and atoms relaxed, the pressure changes by +2.99 and −2.72 GPa, which is a bulk modulus of 143 GPa.", "The r²SCAN gap changes by −3 meV when squeezed and by +2 meV when stretched, so dE/d ln V is 0.13 eV and dE/dP is −0.9 meV per GPa.", "The least direct gap changes by +21 meV when squeezed and by −23 meV when stretched, so its dE/d ln V is −1.09 eV and its dE/dP is 7.7 meV per GPa.", "A slope of under 1 eV in the volume is within the method's error, so even its sign is unsure.", "The remaining notes are on the crystal's structure and ground state.", "Without spin–orbit coupling, a narrow gap in r²SCAN of a compound of Sb, Te, Hg or Tl can be too wide as well as too narrow."]}, "run_times": {"this_property": ["r²SCAN relaxation in a fixed cell, 3 runs (20 atoms, 5×5×5 k-mesh): from 21 s (2 steps) to 40 s (3 steps) on 16 vCPUs (Intel Xeon), summing to 96 s.", "r²SCAN single point with band energies, 3 runs (20 atoms, 4×4×4 k-mesh, bands at 11 k-points): 46 to 49 s each on 4 vCPUs (Intel Xeon), summing to 2.4 min.", "Together these used 35 vCPU-minutes."]}}